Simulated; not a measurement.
{"formula": "Y3Sc4", "space_group": "C2/m", "property": "a calculation that gave no result", "of": {"calculation": "a calculation of field gradients", "settings": {"element": "Sc", "spin_orbit": false}}, "method": {"name": "a calculation of field gradients, for the crystal as relaxed in r²SCAN", "program": "dft"}, "notes": ["The remaining notes are on the crystal's structure and ground state.", "r²SCAN can give a metal moments that are too large, or that the real one lacks, and can choose the wrong order."], "caution": "The crystal's structure or ground state is in some doubt; see the notes after the results.", "structure": {"cell": {"a": 10.766, "b": 4.965, "c": 7.604, "beta": 98.13}, "sites": [["Y", "2a", 0, 0, 0], ["Y", "4i", 0.4237, 0, 0.2856], ["Sc", "4i", 0.1465, 0, 0.4408], ["Sc", "4i", 0.2861, 0, 0.8504]], "relaxed_in": "r²SCAN", "starting_structure": "a calculated one from the Alexandria database"}, "ground_state": {"method": "r²SCAN", "program": "dft", "energy_above_hull_meV_per_atom": 104, "magnetic_order": "ferrimagnetic", "kind_of_order_is_decided_in_this_method": false}, "notes_on_the_results": {"notes": ["The electrons settled in another state when they were calculated again.", "The remaining notes are on the crystal's structure and ground state.", "The magnetic order is undecided, since the lowest states are too close to rank with confidence."]}, "run_times": {"this_calculation": ["r²SCAN single point with electric field gradients, 2 runs (7 atoms, 2,160 k-points, spin-polarised): 9.1 to 9.3 min each on 16 vCPUs (Intel Xeon)."]}}